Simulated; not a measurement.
{"formula": "TlCuAsSe3", "space_group": "P2_1/m", "property": "electric field gradients and quadrupole couplings", "method": {"name": "r²SCAN+rVV10", "program": "dft", "known_error": "In our tests on 74 crystals, 83 quadrupole couplings of various elements lay typically 10% from the measured ones, and within 25% four times in five, though small ones can be far off."}, "notes": ["The gradients are for atoms at rest. Vzz is the tensor's principal value of largest size. A coupling is the size of eQVzz/h, for the isotope's tabulated quadrupole moment Q (Stone, IAEA, INDC(NDS)-0833, 2021). A site's number counts its element's sites in the structure's order.", "Spin–orbit coupling is left out, which can move the gradients at and beside Tl. In our tests it moved some heavy elements' by next to nothing, and Bi's in Bi₂Se₃ by over half.", "We haven't compared a gradient at Tl with measurement, so the known error doesn't cover it."], "caution": "Some of these results are doubtful; see the notes after them.", "values": {"sites": {"Tl": {"Vzz_1e21_V_per_m2": -4.66, "asymmetry": 0.05}, "Cu": {"Vzz_1e21_V_per_m2": 3.89, "asymmetry": 0.88, "Vzz_axis": "at 56° to its shortest bond (to Se)", "isotope": "63Cu", "quadrupole_coupling_size_MHz": 20.7, "highest_NQR_line_MHz": 11.6}, "As": {"Vzz_1e21_V_per_m2": -2.32, "asymmetry": 0.06, "isotope": "75As", "quadrupole_coupling_size_MHz": 17.5, "highest_NQR_line_MHz": 8.73}, "Se1": {"Vzz_1e21_V_per_m2": -18.3, "asymmetry": 0.0}, "Se2": {"Vzz_1e21_V_per_m2": 8.82, "asymmetry": 0.33}, "Se3": {"Vzz_1e21_V_per_m2": -10.4, "asymmetry": 0.09}}}, "structure": {"cell": {"a": 8.771, "b": 3.825, "c": 9.039, "beta": 108.45}, "sites": [["Tl", "2e", 0.1967, 0.25, 0.2393], ["Cu", "2e", 0.0719, 0.25, 0.5808], ["As", "2e", 0.6667, 0.25, 0.131], ["Se", "2e", 0.1219, 0.25, 0.8646], ["Se", "2e", 0.5394, 0.25, 0.8385], ["Se", "2e", 0.7793, 0.25, 0.4609]], "relaxed_in": "r²SCAN+rVV10", "starting_structure": "a calculated one from the Alexandria database"}, "ground_state": {"method": "r²SCAN+rVV10", "program": "dft", "energy_above_hull_meV_per_atom": 49, "magnetic_order": "none"}, "notes_on_the_results": {"notes": ["By Löwdin's projections, Cu's d orbitals hold 9.70 electrons, and dxy + dx²−y² − (dxz + dyz)/2 − dz² is +0.08, with z along the axis of Vzz. These counts move charge from anions to cations, so they compare only between sites with like neighbours, and to about 0.03 electron. A positive imbalance makes Vzz more positive, but uneven p orbitals, which aren't counted, often outweigh it.", "At Tl, As, Se1, Se2 and Se3, a coarser mesh of k-points may change the gradient by up to a quarter, or by 0.04 × 10²¹ V/m² where it is small.", "Where the asymmetry is near 1, Vzz's sign and axis say little."]}, "run_times": {"this_property": ["r²SCAN+rVV10 single point with electric field gradients, 2 runs (12 atoms): 16 s (330 k-points) and 44 s (630 k-points) on 16 vCPUs (Intel Xeon).", "r²SCAN+rVV10 single point (12 atoms, 330 k-points): 37 s on 16 vCPUs (Intel Xeon).", "Together these used 26 vCPU-minutes."]}}